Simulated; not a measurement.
{"formula": "Ba6SbTe2I3", "space_group": "C2/m", "property": "electric field gradients and quadrupole couplings", "method": {"name": "r²SCAN+rVV10", "program": "dft", "known_error": "In our tests on 74 crystals, 83 quadrupole couplings of various elements lay typically 10% from the measured ones, and within 25% four times in five, though small ones can be far off."}, "notes": ["The gradients are for atoms at rest. Vzz is the tensor's principal value of largest size. A coupling is the size of eQVzz/h, for the isotope's tabulated quadrupole moment Q (Stone, IAEA, INDC(NDS)-0833, 2021). A site's number counts its element's sites in the structure's order.", "Spin–orbit coupling is left out, which can move the gradients at and beside Sb, Te and I. In our tests it moved some heavy elements' by next to nothing, and Bi's in Bi₂Se₃ by over half."], "caution": "Some of these results are doubtful; see the notes after them.", "values": {"sites": {"Ba1": {"Vzz_1e21_V_per_m2": -3.03, "asymmetry": 0.58, "isotope": "137Ba", "quadrupole_coupling_size_MHz": 17.3, "highest_NQR_line_MHz": 9.13}, "Ba2": {"Vzz_1e21_V_per_m2": -3.11, "asymmetry": 0.57, "isotope": "137Ba", "quadrupole_coupling_size_MHz": 17.8, "highest_NQR_line_MHz": 9.35}, "Sb": {"Vzz_1e21_V_per_m2": 3.1, "asymmetry": 0.07, "isotope": "121Sb", "quadrupole_coupling_size_MHz": 40.7, "highest_NQR_line_MHz": 12.2}, "Te": {"Vzz_1e21_V_per_m2": 3.29, "asymmetry": 0.01}, "I1": {"Vzz_1e21_V_per_m2": -3.4, "asymmetry": 0.15, "Vzz_axis": "at 47° to its shortest bond (to Ba)", "isotope": "127I", "quadrupole_coupling_size_MHz": 56.6, "highest_NQR_line_MHz": 16.9}, "I2": {"Vzz_1e21_V_per_m2": -3.23, "asymmetry": 0.12, "Vzz_axis": "at 47° to its shortest bond (to Ba)", "isotope": "127I", "quadrupole_coupling_size_MHz": 53.8, "highest_NQR_line_MHz": 16.1}}}, "structure": {"cell": {"a": 8.621, "b": 14.928, "c": 8.528, "beta": 109.73}, "sites": [["Ba", "4i", 0.2512, 0, 0.7683], ["Ba", "8j", 0.2409, 0.1642, 0.2303], ["Sb", "2a", 0, 0, 0], ["Te", "4g", 0, 0.3335, 0], ["I", "2d", 0, 0.5, 0.5], ["I", "4h", 0, 0.1684, 0.5]], "relaxed_in": "r²SCAN+rVV10", "starting_structure": "a calculated one from the Alexandria database"}, "ground_state": {"method": "r²SCAN+rVV10", "program": "dft", "energy_above_hull_meV_per_atom": 0, "magnetic_order": "none"}, "notes_on_the_results": {"notes": ["At I1, a coarser mesh of k-points changes the gradient by 5%.", "At I2, a coarser mesh of k-points changes the gradient by 5%.", "By Löwdin's projections, I1's p orbital along the axis of Vzz holds 1.76 electrons, and the two across it 1.76 each on average; I2's p orbital along the axis of Vzz holds 1.76 electrons, and the two across it 1.76 each on average. These counts move charge from anions to cations, so they compare only between sites with like neighbours, and to about 0.03 electron. In our tests an imbalance of under 0.2 electron followed the gradient poorly.", "At Ba1, Ba2, Sb and Te, a coarser mesh of k-points may change the gradient by up to a quarter, or by 0.04 × 10²¹ V/m² where it is small."]}, "run_times": {"this_property": ["r²SCAN+rVV10 single point with electric field gradients, 2 runs (12 atoms): 45 s (448 k-points) and 45 s (192 k-points) on 16 vCPUs (Intel Xeon).", "r²SCAN+rVV10 single point (12 atoms, 192 k-points): 44 s on 16 vCPUs (Intel Xeon).", "Together these used 36 vCPU-minutes."]}}